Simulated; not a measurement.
{"formula": "YZrIn6", "space_group": "P4/mmm", "property": "optical response and colour of a metal", "method": {"name": "r²SCAN", "program": "dft", "known_error": "In our tests on 21 metals, its reflectance near 633 nm missed the measured one by 4 percentage points in the median, but by 19 to 28 in copper, TiN and AuAl₂, and in an earlier test by 38 in VN."}, "notes": ["The spectrum is that of independent particles, without local fields or spin–orbit coupling. The free electrons' damping isn't calculated, but taken as 0.1 eV. The transitions between bands are smeared by 0.1 eV, and their lifetimes, which would smooth peaks and dips, are left out.", "A reflectance is a flat surface's at normal incidence, and the colour is that of its mirror reflection in daylight. They and ε are means over polarisations. The film is free-standing and has that mean ε, and the sunlight is AM1.5G. The sphere is far smaller than the wavelength, and a value for a range is a mean over photon energy.", "The lowest plasmon is taken as the first energy at which ε₁ rises through zero with an ε₂ under 2, or under 5 if that zero is sharp. The strongest peak of energy loss can lie far higher. Over 8 eV ε₁ often grazes zero, so the plasmon can be many eV wide, and another zero could have counted. Its energy hasn't been tested against measurement."], "values": {"unscreened_plasma_energy_of_free_electrons_eV": 5.21, "polarisation_of_plasmon_and_onset": "none, as they are those of the mean ε", "lowest_plasmon_eV": 12.59, "interband_onset_eV": null, "reflectance_percent": {"450 nm": 61, "550 nm": 66, "633 nm": 63, "650 nm": 63}, "permittivity_at_633_nm": {"ε1": -5.7, "ε2": 28}, "interband_ε2": {"0.5 eV": 100, "0.75 eV": 40, "1 eV": 22, "1.25 eV": 21, "1.5 eV": 28, "2 eV": 28, "3 eV": 13, "5 eV": 8.8}, "plasmonic_quality_−ε1/ε2_at_633_nm": 0.2, "colour_CIELAB": {"L*": 85, "a*": -3, "b*": 3, "C*": 4}, "sunlight_absorbed_by_an_opaque_piece_percent": 33, "daylight_through_a_10_nm_film_percent": 16, "width_of_hyperbolic_range_eV": 0.0, "absorption_of_a_small_sphere_in_water_um2_per_um3": {"400 to 700 nm": 13, "700 to 1350 nm": 4.7}, "mean_interband_ε2_from_800_to_2500_nm": 34}, "structure": {"cell": {"a": 4.552, "c": 9.045}, "sites": [["Y", "1a", 0, 0, 0], ["Zr", "1b", 0, 0, 0.5], ["In", "1c", 0.5, 0.5, 0], ["In", "1d", 0.5, 0.5, 0.5], ["In", "4i", 0, 0.5, 0.2563]], "relaxed_in": "r²SCAN", "starting_structure": "a calculated one from the Alexandria database"}, "ground_state": {"method": "r²SCAN", "program": "dft", "energy_above_hull_meV_per_atom": 19, "magnetic_order": "none"}, "notes_on_the_results": {"notes": ["The free electrons' plasma energy is 5.21 eV (5.2 across c and 5.3 along c). With the transitions between bands, the lowest plasmon lies at 12.59 eV, where the mean ε₁ rises through zero and ε₂, with the free electrons' part, is 0.17.", "Up to 8 eV, the mean ε₂ of the transitions between bands has a local peak of 32 at 1.7 eV. It is already over 1 at 0.3 eV, the lowest energy that is looked at, so no onset is given. A clear window, in which it stays under 1 just above the plasmon, is looked for only where the plasmon lies under 5 eV.", "At 633 nm, depending on the polarisation, it reflects 61% across c and 66% along c, a contrast of 5 points.", "The absorption of a small sphere of it in water has no strong, clear peak between 0.5 and 5 eV, but rises to 53 μm² per μm³ by 5 eV. The sphere's plasmon needs ε₁ near −3.5 and a small ε₂."]}, "run_times": {"this_property": ["r²SCAN single point with independent-particle optics (8 atoms, 300 k-points, 63 empty bands, k·p interpolation between the k-points): 23 min on 4 vCPUs (AMD EPYC)."]}}